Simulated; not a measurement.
{"formula": "Ca2CrTaO6", "space_group": "C2/m", "property": "infrared spectrum", "method": {"name": "r²SCAN+U (U = 1 eV on Cr), from the harmonic vibrations at Γ and the Born charges, with those charges from Berry phases, and with the electronic permittivity in HSE06", "program": "dft", "known_error": "In our tests of r²SCAN on 200 measured infrared and Raman lines of 41 crystals, half of the frequencies were within 1.6% and nine in ten within 7%, soft ones worst, but no intensity was compared with a measurement; none of those tests was on a magnet."}, "notes": ["In our tests HSE06's electronic permittivity was 5% below the measured one in MnO, and 7 to 25% below PBEsol+U's in four oxides.", "By symmetry, the optical modes are 7Ag + 5Bg, seen in Raman spectra alone; and 6Au + 9Bu, seen in infrared spectra alone.", "Only a few kinds of bond are examined in naming a mode's motion, so it may also stretch others.", "The magnetic order has less symmetry than the atoms, and the modes are averaged over its domains, so any splitting that it causes is left out.", "The lines are at their harmonic, transverse frequencies. Stability away from Γ wasn't calculated. Intensities are areas, averaged over directions and for a mole of the formula as it's written. A relative one has the largest as 100, and is null where symmetry forbids the line. Brackets give the direction of the field that is absorbed. Only the main shares of the kinetic energy are given.", "The values leave out spin–orbit coupling.", "The remaining notes are on the crystal's structure and ground state.", "In our tests on oxides, the gap in r²SCAN with a U missed measured ones by 0.5 eV on average, and was about as often too wide as too narrow.", "r²SCAN+U can choose the wrong magnetic order, or give one to a crystal that really has none."], "caution": "The crystal's structure or ground state is in some doubt; see the notes after the results.", "values": {"infrared_active_lines": 15, "strongest_line_cm-1": 578, "its_intensity_km_per_mol": 1844, "total_intensity_km_per_mol": 11986, "highest_polar_longitudinal_frequency_cm-1": 807, "lines": [{"frequency_cm-1": 97, "symmetry": "Bg", "relative_intensity": null, "raman_active": true, "kinetic_energy": "O 100%"}, {"frequency_cm-1": 109, "symmetry": "Bg", "relative_intensity": null, "raman_active": true, "kinetic_energy": "O 61%, Ca 39%"}, {"frequency_cm-1": 124, "symmetry": "Au (∥ b)", "relative_intensity": 33, "raman_active": false, "kinetic_energy": "Ca 62%, O 33%"}, {"frequency_cm-1": 188, "symmetry": "Bu (⊥ b)", "relative_intensity": 19, "raman_active": false, "kinetic_energy": "Ca 78%"}, {"frequency_cm-1": 202, "symmetry": "Ag", "relative_intensity": null, "raman_active": true, "kinetic_energy": "Ca 100%"}, {"frequency_cm-1": 203, "symmetry": "Bg", "relative_intensity": null, "raman_active": true, "kinetic_energy": "Ca 59%, O 41%"}, {"frequency_cm-1": 226, "symmetry": "Ag", "relative_intensity": null, "raman_active": true, "kinetic_energy": "Ca 85%, O 15%"}, {"frequency_cm-1": 227, "symmetry": "Bu (⊥ b)", "relative_intensity": 3, "raman_active": false, "kinetic_energy": "Ca 72%, Ta 24%"}, {"frequency_cm-1": 253, "symmetry": "Au (∥ b)", "relative_intensity": 10, "raman_active": false, "kinetic_energy": "O 57%, Ta 27%, Ca 17%"}, {"frequency_cm-1": 264, "symmetry": "Bu (⊥ b)", "relative_intensity": 77, "raman_active": false, "kinetic_energy": "O 53%, Ta 38%"}, {"frequency_cm-1": 282, "symmetry": "Au (∥ b)", "relative_intensity": 25, "raman_active": false, "kinetic_energy": "O 94%"}, {"frequency_cm-1": 292, "symmetry": "Bu (⊥ b)", "relative_intensity": 72, "raman_active": false, "kinetic_energy": "O 45%, Ta 26%, Cr 21%"}, {"frequency_cm-1": 292, "symmetry": "Au (∥ b)", "relative_intensity": 18, "raman_active": false, "kinetic_energy": "O 72%, Ta 17%"}, {"frequency_cm-1": 305, "symmetry": "Ag", "relative_intensity": null, "raman_active": true, "kinetic_energy": "O 85%, Ca 15%"}, {"frequency_cm-1": 353, "symmetry": "Bu (⊥ b)", "relative_intensity": 19, "raman_active": false, "kinetic_energy": "O 58%, Cr 39%"}, {"frequency_cm-1": 375, "symmetry": "Au (∥ b)", "relative_intensity": 28, "raman_active": false, "kinetic_energy": "Cr 73%, O 24%"}, {"frequency_cm-1": 377, "symmetry": "Bu (⊥ b)", "relative_intensity": 27, "raman_active": false, "kinetic_energy": "Cr 52%, O 43%"}, {"frequency_cm-1": 392, "symmetry": "Bu (⊥ b)", "relative_intensity": 64, "raman_active": false, "kinetic_energy": "Cr 48%, O 48%"}, {"frequency_cm-1": 428, "symmetry": "Bg", "relative_intensity": null, "raman_active": true, "kinetic_energy": "O 98%"}, {"frequency_cm-1": 447, "symmetry": "Ag", "relative_intensity": null, "raman_active": true, "kinetic_energy": "O 100%"}, {"frequency_cm-1": 469, "symmetry": "Ag", "relative_intensity": null, "raman_active": true, "kinetic_energy": "O 100%"}, {"frequency_cm-1": 563, "symmetry": "Bu (⊥ b)", "relative_intensity": 79, "raman_active": false, "kinetic_energy": "O 98%", "motion": "stretches Ta–O and Cr–O"}, {"frequency_cm-1": 578, "symmetry": "Au (∥ b)", "relative_intensity": 100, "raman_active": false, "kinetic_energy": "O 97%", "motion": "stretches Ta–O and Cr–O"}, {"frequency_cm-1": 615, "symmetry": "Bu (⊥ b)", "relative_intensity": 75, "raman_active": false, "kinetic_energy": "O 98%", "motion": "stretches Ta–O and Cr–O"}, {"frequency_cm-1": 637, "symmetry": "Ag", "relative_intensity": null, "raman_active": true, "kinetic_energy": "O 100%", "motion": "stretches Ta–O and Cr–O"}, {"frequency_cm-1": 652, "symmetry": "Bg", "relative_intensity": null, "raman_active": true, "kinetic_energy": "O 100%", "motion": "stretches Ta–O and Cr–O"}, {"frequency_cm-1": 847, "symmetry": "Ag", "relative_intensity": null, "raman_active": true, "kinetic_energy": "O 100%", "motion": "stretches Ta–O and Cr–O"}]}, "structure": {"cell": {"a": 9.427, "b": 5.482, "c": 5.483, "beta": 125.36}, "sites": [["Ca", "4i", 0.2509, 0, 0.7659], ["Cr", "2a", 0, 0, 0], ["Ta", "2d", 0, 0.5, 0.5], ["O", "4i", 0.2507, 0, 0.3418], ["O", "8j", 0.0496, 0.2497, 0.7992]], "relaxed_in": "r²SCAN+U (U = 1 eV on Cr)", "starting_structure": "a calculated one from the Alexandria database"}, "ground_state": {"method": "r²SCAN+U", "program": "dft", "energy_above_hull_meV_per_atom": 15, "magnetic_order": "antiferromagnetic"}, "notes_on_the_results": {"notes": ["The Born charges, as means over directions and each element's atoms, are 2.48 for Ca, 3.79 for Cr, 7.05 for Ta and −2.63 for O. A line's dipole needn't follow from the mean Born charges, since their principal values run from −4.47 to −1.58 for O.", "The remaining notes are on the crystal's structure and ground state.", "The crystal lies 15 meV per atom above another structure of this formula, one from the Materials Project in space group P2_1/c."]}, "run_times": {"this_property": ["r²SCAN+U finite-difference Γ-point phonons with their ground state (20 atoms, 64 k-points, spin-polarised): 5.8 min on 16 vCPUs (Intel Xeon).", "r²SCAN+U single point with Berry-phase polarisation, 31 runs (20 atoms, 144 k-points, spin-polarised): 15 to 50 s each on 16 vCPUs, summing to 18 min.", "HSE06 single point (20 atoms, 24 k-points, spin-polarised): 26 s on 16 vCPUs (AMD EPYC).", "HSE06 DFPT permittivity and Born charges with their ground state (20 atoms, 24 k-points, further k-points of its own for the field's response, spin-polarised): 9.8 min on 32 vCPUs (Intel Xeon).", "Together these used 12 vCPU-hours."]}}